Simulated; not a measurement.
{"film": "Mo", "face": "Mo(111)", "precursor": "Mo(CH2CHCH2)Cp(CO)2", "co_reactants": ["O2"], "abbreviations": {"CpH": "cyclopentadiene, C5H6", "Cp": "cyclopentadienyl, C5H5"}, "about": "A calculated cycle of thermal atomic layer deposition (ALD), in growth on one face of the film itself, so it says nothing of nucleation on another material. Its values are calculated, and use a measurement only where they say so. The precursor and the process may never have been tried, and volatility wasn't calculated. * marks an adsorbed species, (g) a gas and (s) a solid. Formulas show which atoms are joined, and no multiple bonds.", "caveat": "In rev-vdW-DF2's tests of this slab with Cl, CO and an adatom, a finer k-mesh than the energies' moved an energy of adsorption by up to 0.03 eV (1.5%), a wider cell (where the site was the same) by 0.010 eV (0.6%), and more held layers by 0.06 eV (3.7%), where the percentages are of those energies' mean size.", "series": ["Thermal ALD on Mo(111) with O2, in which the metal's precursor changes", "Thermal ALD on Mo(111) from Mo(CH2CHCH2)Cp(CO)2, in which the co-reactant changes", "Thermal ALD from Mo(CH2CHCH2)Cp(CO)2 and O2, in which the film or its face changes"], "conditions": "Mo(CH2CHCH2)Cp(CO)2 at 10 Pa for 2 s, then O2 at 100 Pa for 10 s, each followed by 5 s in vacuum.", "method": {"slab": "The slab was cut from the crystal at rev-vdW-DF2's lattice (a = 3.149 Å), and is 9.7 Å thick, with its lowest 50% of atoms held. In rev-vdW-DF2 its surface energy is 8% above that of the lowest face that was tried, (110).", "dft": "Plane-wave PAW DFT in our DFT code. Each adsorbed fragment and each step was calculated alone on a slab about 11 to 14 Å wide. Learned potentials proposed poses and paths, and rev-vdW-DF2 gave the structures and the adsorbates' harmonic vibrations. r²SCAN+rVV10, optB88-vdW and RPBE are single points on those. optB88-vdW is close kin to rev-vdW-DF2, so their agreement shows little. RPBE has no dispersion, and can leave a molecule unbound on those structures, which acts as a false barrier to its landing, so its kinetics means little for bulky precursors.", "network": "The steps were listed by rule: the loss of each ligand, the scissions of small fragments, chosen transfers of H and of ligands, and the ways to volatile products. A step outside that list may be faster. A metal complex or silane that any of our cycles doses is taken only in the pose in which it lands, even where a step makes it on the face. Some have a form that is lower by 0.2 to about 2 eV, so such a step can be far too slow. A larger ligand breaks down only by the one or two routes that a rough search with the learned potential PET-MAD found easiest, and takes H in one order. That choice matters: for one Ru precursor, adding other cycles' carbon fragments cut the growth 7 to 600 times, and the precursor's own deposition thousands of times.", "rates": "Harmonic transition-state theory, on the adsorbates' own modes less a saddle's lowest, with those under 50 cm⁻¹ raised to that, and ideal gases with their full entropy. There's no tunnelling, and equivalent paths count once. Diffusion and a molecule's landing in its adsorbed state are assumed to have no barrier. An atom joins or leaves a solid, with no barrier, as a bare adatom. On a flat face a lone one usually lies well above the solid, so the last ligand may leave more easily at a real step or island. A metal atom can also do so with one of the face's O, as at a kink, and in a further run with one halogen. Either can give etching, which may or may not be real. Where DFT's layers of a compound film's own elements, or of Al or Zn, gather into islands, atoms also pass straight between those and the solids, which can speed etching as well as growth, though a step's values are a lone adatom's. Other atoms first have to leave theirs.", "simulation": "Our own mean-field rate equations, with 15 sites a nm² and nothing fitted to measurements, ran from the clean face for up to 100 cycles. Residues can go on building up for thousands, so even a growth that isn't marked as still changing may later fall, or stop. By-products never return, one with a metal, Si or B but no C or H leaves no faster than its vapour pressure in that functional allows (where it isn't also a reactant, and the calculated solids and 100 Pa of O2 can make it up; RPBE's is often many powers of ten above the others', and can give false etching), and the face keeps its structure. In a cycle, residues stay on top and block the face, and a solid that their chemical potentials favour is only noted. The precursor was also run by itself, on the steps that all its cycles on this face share, and once more with its metal's carbides, nitrides, oxides and phosphides free to grow and one atomic layer of the film within reach. Any carbon of its own can also become graphite, with no barrier, in a third such run, and in no other. In those three its own O, and its N except on a nitride, are crowded as its other fragments are. No other solid has a surface of its own, so the model can miss the growth of an oxide that ends a real window. The cycles ended sooner only where they repeated exactly, or were very slow to integrate. Any others are marked as still changing if their deposit varied by over 5% plus 0.005 atoms a nm² in the last 30, unless they swing. A swing's mean can depend on the time steps. Bare foreign adatoms that are under 1e-20 a site name no solid, unless the face also holds islands of them, or bare carbon chains.", "crowding": "A fragment's binding weakens as in DFT's layers of it, or of one with the same two or more atoms other than H, and steeply beyond the densest, which a small cell can make too sharp for a large ligand. Any other, and NH3, is raised by the layer's spreading pressure times its van der Waals footprint, and if it's volatile by at most its binding. Any attraction in DFT's layers is left out, unless single atoms gather into islands. A gas with a calculated vapour pressure counts as volatile above 1e-4 Pa, a sharp switch that can itself start or stop the growth. Only this cycle's own layers lend their curves, so another cycle on this face may crowd the same fragment differently. A molecule that may lie on top of the layer takes almost no room, so one that evaporates slowly can pile up past a layer. A metal complex's saddle is raised as its reactants are, and any other by the mean of its two sides. There are no hydrogen bonds between unlike species, so NH3 and H2O are hindered too much. In 5678 of our rev-vdW-DF2 calculations of a fragment or a saddle in a layer of another, made after this rule was chosen, the mean rise was 0.52 eV, and 0.80 eV by this rule, whose mean error was 0.50 eV (77% of the rises' mean size). 40% of those layers were of O, CO, Cl or F, and 75% on pure metals. A full layer can jam, since a step's products need their whole size in it, which can give a false lack of growth. Growth can be very sensitive to those sizes: making one residue 7% smaller cut one cycle's a hundredfold, and giving fragments that differ only in H their own sizes, in place of one, moved some onsets by over 200 K, in several functionals alike. The model also assumes that H crowds only H, that bare metal atoms crowd only each other, that a co-reactant's own O, N, halogen, Si, B, Al or Zn species crowd only each other (but for O beside a halide or oxide precursor), and that all the rest crowd each other. In DFT's layers those groups do crowd each other. The assumption stands in for a real layer's defects and for reactions on top of it, so the groups' amounts can add up to more than a real face holds. One further run has a single group. Where a layer was calculated in two cells, and its lone fragment binds more strongly in the wider one than in the narrower, that gain is left out, as is any smaller repulsion. Here an adsorbed metal atom with two or more O and nothing else is crowded as those O are, since by its footprint it would take the place of a layer of O. DFT's few cells of such oxides among O crowd them less than that, so their escape may be underestimated."}, "checks_against_measurements": ["This model missed our pass mark against published processes (70% of each outcome right, and temperatures within 50 K, better than guessing their median and 75% in order). So did an earlier version, whose cases guided its changes. It ran at its own doses, on flat faces, and is fitted to no case, but wasn't built blind to any. Growth counted, self-limited or not, at any temperature that the paper tried, unless one foreign solid stayed favoured. The figures are rev-vdW-DF2's. Its new cases are too few for a pass. Of 6 processes that grew the metal, it grew it in 3, but all of those are just old cases with one more dose. In 6 that grew an oxide or a nitride, it grew no metal, but nothing else either. For 7 precursors, its temperatures of decomposition were a mean 219 K from the published ones (42% of the absolute temperature; +162 K with its sign), or 120 K (23%; +40 K) if their carbon can become graphite, against 85 K for guessing their median. Many of the published ones are only upper bounds, and one is disputed. On the old cases, which are no test of the changes, it grew the metal in 19 of the 24 that did (RPBE in 4, and rev-vdW-DF2 in 2 if every adsorbate crowds every other), and wrongly in 3 of the 11 that didn't. It was off by 78 K (16%; +58 K) in 18 lowest reported temperatures of growth, against 47 K for guessing, and by 267 K (50%; +255 K) in 8 of decomposition, or 126 K (24%; +37 K) with graphite, against 86 K. Temperatures outside 50 to 650 °C count as those ends, and without graphite 9 of the 15 precursors didn't decompose below 650 °C. Most of the processes that grew the metal burn the ligands of Ru, Rh or Ir, and none confirms the model's growth from a chloride, or of a silicide or an aluminide.", "The model also missed our pass mark on published processes for Co, Cu, Ni, Pt, W and four nitrides, with no silicide or aluminide among them. They were listed beforehand, but the model was then changed after runs on closely related cycles, and a few weren't calculated. In rev-vdW-DF2 it grew the metal in 13 of 15 that did (7 if every adsorbate crowds every other, and 4 in RPBE), though two of those were only a Cu precursor's own decomposition. The count stayed at 13 until more of nitrogen's steps were added, which made it 14, but that came after these results had been seen, so the gain is no test. It grew the metal in just 2 of 12 more that had been set aside as poorer tests. It grew a conducting nitride in 2 of 10 that did, and only from 450 °C. Of 28 that gave an oxide, another nitride or nothing, it wrongly grew the conductor in 11 (4 with that crowding), and nothing in 14. With O₂ or O₃ as the only co-reactant, all 12 processes of Co, Cu, Ni and W really gave oxides, but it gave the metal in 7. It was off by a mean 122 K (23% of the absolute temperature; +89 K with its sign) in 11 lowest reported temperatures of growth, most of all on the nitrides, against 79 K for guessing their median. In 11 temperatures of decomposition, many only bounds and none on Cu or Ni, it was off by 264 K (51%; +264 K), or 135 K (26%; +84 K) with graphite, against 66 K. Those figures count as 650 °C the 2 that didn't grow below that, and the 7 that didn't decompose (1 with graphite).", "Against the tabulated enthalpies of 26 whole reactions of 12 precursors (halides, carbonyls and RuO₄), for each molecule of precursor, the mean absolute error was 1.57 eV (47% of the mean size) in rev-vdW-DF2, 1.59 (47%) in r²SCAN+rVV10, 1.94 (57%) in optB88-vdW and 1.76 (52%) in RPBE. Every one was too far uphill in every method, so the methods' spread doesn't show this error. VASP repeated three of them in all but RPBE, and was a further 0.05 to 0.36 eV uphill (2% to 13% of the error). In rev-vdW-DF2, 93 differences between them of over 0.3 eV (5.1 on average) were 15% off, and 95% had the right sign. So rev-vdW-DF2 missed our pass mark (0.5 eV and 15%). For 3 that burn two precursors' ligands, the mean absolute error was 5.53 eV (8.9% of the mean size) in rev-vdW-DF2, 4.46 (7.1%) in r²SCAN+rVV10, 5.67 (9.1%) in optB88-vdW and 4.88 (7.8%) in RPBE. So rev-vdW-DF2 missed our pass mark (the same).", "Against 15 barriers of small molecules on Ru, Rh, Ir and NiAl, derived from measurements (three are those of functionals that match molecular beams, one of them RPBE), the mean absolute error was 0.41 eV (46% of the mean size) in rev-vdW-DF2, 0.50 (55%) in r²SCAN+rVV10, 0.35 (39%) in optB88-vdW and 0.16 (18%) in RPBE. On average rev-vdW-DF2 put the 7 from the gas 0.56 eV (77%) too low, the 5 splittings on the surface 0.29 eV (31%) too low and the 3 recombinations 0.28 eV (22%) too high. In rev-vdW-DF2, 29 differences between them of over 0.2 eV (0.87 on average) were 58% off, and 86% had the right sign. So rev-vdW-DF2 missed our pass mark (0.2 eV and 25%, with differences under 50% off and 85% right in sign). RPBE met it. Trends between faces are barely tested. No measured case had a halogen, a precursor or a large ligand, or was on Mo or a silicide.", "Against 9 binding energies of H, O and small molecules on Ru, Rh and Ir, derived from measurements, the mean absolute error was 0.33 eV (29% of the mean size) in rev-vdW-DF2, 0.49 (43%) in r²SCAN+rVV10, 0.33 (29%) in optB88-vdW and 0.29 (25%) in RPBE. In rev-vdW-DF2, all of them were too strong. RPBE's error is mostly that of NH₃ and two alkanes, which it binds too weakly or not at all. In rev-vdW-DF2, 7 differences between them of over 0.2 eV (0.61 on average) were 25% off, and 100% had the right sign. So rev-vdW-DF2 missed our pass mark (0.2 eV and 25%, with differences under 50% off and 85% right in sign). Trends between faces are barely tested. No measured case had a halogen, a precursor or a large ligand, or was on Mo or a compound."], "this_network": {"fragments": 93, "steps": {"with a saddle": 175, "with an estimated top": 7, "dropped, since a fragment of theirs falls apart by itself": 1}, "layers": 13}, "how_steps_are_given": "Each functional's list is the reaction energy and the barrier (electronic, in eV), and log10 of the rate constant per second at 200, 300 and 400 °C. All are for the bare face, and count from reactants that lie apart, so crowding changes them. A rate is the constant times each reactant's coverage, and a landing's is for one site at its dose's pressure. The bonds and the prefactor are rev-vdW-DF2's, and the prefactor goes with the electronic barrier at 300 °C. The lists of fastest steps rank only scissions, chosen transfers and desorption, and not additions or most other reverse steps, which may be faster.", "cycle": {"simulation": "rev-vdW-DF2's at 350 °C", "outcome": "self-limited growth", "its last cycle's balance for each Mo atom, to two figures, without traces but with side reactions, which an endless supply of gas can make huge": "Mo(CH2CHCH2)Cp(CO)2(g) + 6.4 O2(g) → Mo(s) + 0.22 CH3CHCH2(g) + 5.5 CO2(g) + 3.7 CO(g) + 4.3 H2(g)", "route": "One closed route along that cycle's net flows, for one unit of Mo. Others run beside it, so its net reaction needn't be the balance.", "net": {"reaction": "Mo(CH2CHCH2)Cp(CO)2(g) + 7 O2(g) → Mo(s) + 6 CO2(g) + 4 CO(g) + 5 H2(g)", "electronic energy, and free energy at 200, 300 and 400 °C with each gas at 1 bar, in eV": {"rev-vdW-DF2": [-23.54, -28.75, -29.65, -30.56], "r²SCAN+rVV10": [-22.65, -27.86, -28.76, -29.67], "optB88-vdW": [-23.85, -29.06, -29.96, -30.86], "RPBE": [-23.78, -28.99, -29.89, -30.79]}, "agreement": "The functionals agree on the sign at 300 °C, where they differ by up to 1.20 eV, or 4% of its mean size.", "by_other_methods": {"about": "Enthalpy at 298 K, partly from measurement. The gases and the solid's free atoms are in each method, in Gaussians, with rev-vdW-DF2's vibrations. The atoms condense by their elements' measured enthalpies of sublimation (CRC Handbook, 2000), and a compound forms from its elements in rev-vdW-DF2. It has no spin–orbit coupling, whose lowering of a heavy atom would put deposition further downhill. No rate or simulation uses it. Against the tabulated enthalpies of 12 reductions of gaseous halides and oxides by H₂, the mean absolute error was 0.46 eV (20% of the mean size) in ωB97M-V, 0.55 (23%) in ωB97M(2) and 0.35 (15%) in CCSD(T). So ωB97M-V missed our pass mark (0.5 eV and 15%). On the 26 reactions by which the slabs' methods were checked, the mean absolute error was 0.72 eV (21% of the mean size) in ωB97M-V, 0.85 (25%) in ωB97M(2) and 0.32 (9.4%) in CCSD(T). On the 3 that burn ligands, the mean absolute error was 1.68 eV (2.7% of the mean size) in ωB97M-V, 1.68 (2.7%) in ωB97M(2) and 0.32 (2.1%) in CCSD(T) (on the 1 that gave a value). No scored case had Rh or Ir.", "enthalpy_at_25_°C_eV": {"CCSD(T)": -27.49, "ωB97M-V": -27.21, "ωB97M(2)": -26.73}}}, "doses": [{"dose": "Mo(CH2CHCH2)Cp(CO)2", "sum": "Mo(CH2CHCH2)Cp(CO)2(g) + 2 O* → Mo(s) + 4 CO(g) + 5 H2(g) + 3 C2*", "steps": [{"step": "Mo(CH2CHCH2)Cp(CO)2(g) → Mo(CH2CHCH2)Cp(CO)2*", "rev-vdW-DF2": [-4.98, 0.0, 3.7, 3.7, 3.6], "r²SCAN+rVV10": [-5.6, 0.0, 3.7, 3.7, 3.6], "optB88-vdW": [-4.72, 0.0, 3.7, 3.7, 3.6], "RPBE": [-2.25, 0.0, 3.7, 3.7, 3.6]}, {"step": "Mo(CH2CHCH2)Cp(CO)2* → Mo(cyclo[CCHCHCHCH])(CH2CHCH2)(CO)2* + H*", "rev-vdW-DF2": [0.0, 0.69, 6.6, 7.6, 8.3], "r²SCAN+rVV10": [-0.04, 0.74, 6.1, 7.2, 7.9], "optB88-vdW": [-0.01, 0.78, 5.7, 6.8, 7.6], "RPBE": [-0.02, 0.9, 4.4, 5.8, 6.7], "bonds_at_the_saddle": "C–H 1.53 Å", "log10_prefactor": 13.6}, {"step": "Mo(cyclo[CCHCHCHCH])(CH2CHCH2)(CO)2* → Mo(CH2CHCH2)(CO)2* + cyclo[CCHCHCHCH]*", "rev-vdW-DF2": [-0.93, 0.36, 9.1, 9.7, 10.2], "r²SCAN+rVV10": [-1.05, 0.47, 7.9, 8.8, 9.4], "optB88-vdW": [-0.85, 0.36, 9.1, 9.7, 10.2], "RPBE": [-0.83, 0.58, 6.7, 7.8, 8.6], "bonds_at_the_saddle": "Mo–C 2.54 Å", "log10_prefactor": 12.9}, {"step": "Mo(CH2CHCH2)(CO)2* → Mo(CH2CHCH2)(CO)* + CO*", "rev-vdW-DF2": [0.06, 0.1, 12.0, 12.2, 12.3], "r²SCAN+rVV10": [0.11, 0.11, 12.1, 12.3, 12.4], "optB88-vdW": [0.08, 0.09, 12.1, 12.3, 12.4], "RPBE": [-0.07, 0.04, 12.6, 12.7, 12.7], "bonds_at_the_saddle": "Mo–C 2.76 Å", "log10_prefactor": 13.0}, {"step": "Mo(CH2CHCH2)(CO)* → Mo(CH2CHCH2)* + CO*", "rev-vdW-DF2": [-0.13, 0.06, 12.1, 12.3, 12.3], "r²SCAN+rVV10": [-0.11, 0.03, 12.4, 12.5, 12.5], "optB88-vdW": [-0.11, 0.05, 12.2, 12.3, 12.4], "RPBE": [-0.23, 0.03, 12.5, 12.5, 12.6], "bonds_at_the_saddle": "Mo–C 2.51 Å", "log10_prefactor": 12.8}, {"step": "cyclo[CCHCHCHCH]* → cyclo[CCCHCHCH]* + H*", "rev-vdW-DF2": [-0.74, 0.36, 10.8, 11.1, 11.4], "r²SCAN+rVV10": [-0.84, 0.35, 10.9, 11.2, 11.5], "optB88-vdW": [-0.61, 0.53, 8.9, 9.6, 10.1], "RPBE": [-0.52, 0.62, 8.0, 8.9, 9.5], "bonds_at_the_saddle": "C–H 1.45 Å", "log10_prefactor": 14.3}, {"step": "cyclo[CCCHCHCH]* → CHCHCHCC*", "rev-vdW-DF2": [-0.28, 0.9, 4.4, 6.0, 7.1], "r²SCAN+rVV10": [-0.32, 0.9, 4.4, 6.0, 7.1], "optB88-vdW": [-0.26, 0.94, 3.9, 5.6, 6.8], "RPBE": [-0.19, 0.99, 3.4, 5.2, 6.4], "bonds_at_the_saddle": "C–C 1.89 Å", "log10_prefactor": 13.9}, {"step": "CHCHCHCC* → CCHCHCC* + H*", "rev-vdW-DF2": [-0.03, 0.69, 7.7, 8.7, 9.4], "r²SCAN+rVV10": [-0.03, 0.73, 7.2, 8.3, 9.1], "optB88-vdW": [0.03, 0.77, 6.8, 8.0, 8.8], "RPBE": [0.04, 0.73, 7.3, 8.3, 9.1], "bonds_at_the_saddle": "C–H 1.63 Å", "log10_prefactor": 14.8}, {"step": "Mo(CH2CHCH2)* → Mo* + CH2CHCH2*", "rev-vdW-DF2": [0.29, 0.6, 6.8, 7.9, 8.7], "r²SCAN+rVV10": [0.36, 0.69, 5.9, 7.2, 8.0], "optB88-vdW": [0.25, 0.56, 7.3, 8.3, 9.0], "RPBE": [0.4, 0.73, 5.5, 6.8, 7.7], "bonds_at_the_saddle": "Mo–C 2.95 Å", "log10_prefactor": 13.2}, {"step": "CCHCHCC* → CHCC* + CHC*", "rev-vdW-DF2": [-0.33, 1.19, 2.0, 4.1, 5.5], "r²SCAN+rVV10": [-0.54, 1.13, 2.6, 4.6, 6.0], "optB88-vdW": [-0.25, 1.29, 0.9, 3.1, 4.7], "RPBE": [-0.26, 1.32, 0.6, 2.9, 4.5], "bonds_at_the_saddle": "C–C 1.85 Å", "log10_prefactor": 14.5}, {"step": "CH2CHCH2* → CH2CCH2* + H*", "rev-vdW-DF2": [-0.09, 0.75, 6.2, 7.4, 8.2], "r²SCAN+rVV10": [-0.12, 0.8, 5.6, 6.9, 7.8], "optB88-vdW": [-0.06, 0.81, 5.6, 6.8, 7.7], "RPBE": [-0.01, 0.82, 5.5, 6.7, 7.6], "bonds_at_the_saddle": "C–H 1.71 Å", "log10_prefactor": 14.0}, {"step": "CH2CCH2* → CH2CCH* + H*", "rev-vdW-DF2": [-0.79, 0.25, 11.6, 11.8, 11.9], "r²SCAN+rVV10": [-0.9, 0.22, 11.8, 12.0, 12.1], "optB88-vdW": [-0.63, 0.44, 9.5, 10.0, 10.4], "RPBE": [-0.56, 0.51, 8.8, 9.5, 10.0], "bonds_at_the_saddle": "C–H 1.46 Å", "log10_prefactor": 13.9}, {"step": "CH2CCH* → CH2CC* + H*", "rev-vdW-DF2": [-0.34, 0.53, 8.7, 9.5, 10.1], "r²SCAN+rVV10": [-0.4, 0.53, 8.6, 9.4, 10.1], "optB88-vdW": [-0.36, 0.55, 8.4, 9.3, 9.9], "RPBE": [-0.38, 0.53, 8.6, 9.5, 10.1], "bonds_at_the_saddle": "C–H 1.53 Å", "log10_prefactor": 14.1}, {"step": "CH2CC* → CHCC* + H*", "rev-vdW-DF2": [-0.01, 0.7, 6.9, 8.0, 8.8], "r²SCAN+rVV10": [-0.11, 0.71, 6.9, 8.0, 8.8], "optB88-vdW": [0.02, 0.78, 6.1, 7.4, 8.2], "RPBE": [0.06, 0.79, 5.9, 7.2, 8.1], "bonds_at_the_saddle": "C–H 1.50 Å", "log10_prefactor": 14.2}, {"step": "CHCC* + O* → CCCHO*", "times": "2", "rev-vdW-DF2": [0.88, 1.36, -2.0, 0.5, 2.3], "r²SCAN+rVV10": [0.93, 1.48, -3.3, -0.6, 1.3], "optB88-vdW": [0.91, 1.34, -1.9, 0.6, 2.4], "RPBE": [0.79, 1.26, -1.0, 1.4, 3.0], "bonds_at_the_saddle": "C–O 1.96 Å", "log10_prefactor": 12.4}, {"step": "CCCHO* → HCO* + C2*", "times": "2", "rev-vdW-DF2": [0.1, 0.36, 9.6, 10.2, 10.6], "r²SCAN+rVV10": [0.09, 0.35, 9.6, 10.3, 10.7], "optB88-vdW": [0.09, 0.36, 9.6, 10.2, 10.6], "RPBE": [-0.03, 0.34, 9.8, 10.4, 10.8], "bonds_at_the_saddle": "C–C 2.02 Å", "log10_prefactor": 13.4}, {"step": "HCO* → CO* + H*", "times": "2", "rev-vdW-DF2": [-0.59, 0.1, 12.9, 12.9, 13.0], "r²SCAN+rVV10": [-0.62, 0.1, 12.9, 12.9, 13.0], "optB88-vdW": [-0.56, 0.15, 12.4, 12.5, 12.6], "RPBE": [-0.56, 0.12, 12.7, 12.8, 12.8], "bonds_at_the_saddle": "C–H 1.41 Å", "log10_prefactor": 13.8}, {"step": "CHC* → C2* + H*", "rev-vdW-DF2": [-0.3, 0.45, 9.4, 10.1, 10.6], "r²SCAN+rVV10": [-0.37, 0.44, 9.4, 10.1, 10.6], "optB88-vdW": [-0.32, 0.48, 9.1, 9.8, 10.3], "RPBE": [-0.32, 0.45, 9.3, 10.0, 10.5], "bonds_at_the_saddle": "C–H 1.50 Å", "log10_prefactor": 14.0}, {"step": "CO* → CO(g)", "times": "4", "rev-vdW-DF2": [2.03, 2.03, -5.0, -1.3, 1.3], "r²SCAN+rVV10": [2.18, 2.18, -6.6, -2.6, 0.1], "optB88-vdW": [1.92, 1.92, -3.8, -0.3, 2.1], "RPBE": [1.42, 1.42, 1.5, 4.0, 5.8], "log10_prefactor": 16.6}, {"step": "2 H* → H2*", "times": "5", "rev-vdW-DF2": [0.9, 1.0, 2.9, 4.7, 6.0], "r²SCAN+rVV10": [1.05, 1.12, 1.6, 3.7, 5.1], "optB88-vdW": [0.91, 1.03, 2.6, 4.5, 5.8], "RPBE": [0.9, 1.0, 2.9, 4.7, 6.0], "bonds_at_the_saddle": "H–H 1.21 Å", "log10_prefactor": 13.5}, {"step": "H2* → H2(g)", "times": "5", "rev-vdW-DF2": [0.22, 0.22, 12.4, 12.7, 12.9], "r²SCAN+rVV10": [0.3, 0.3, 11.6, 12.0, 12.3], "optB88-vdW": [0.19, 0.19, 12.8, 13.0, 13.1], "RPBE": [0.03, 0.03, 13.0, 13.1, 13.1], "log10_prefactor": 14.7}, {"step": "Mo* → Mo(s)", "reaction_energy_eV": {"rev-vdW-DF2": -0.21, "r²SCAN+rVV10": -0.24, "optB88-vdW": -0.19, "RPBE": -0.17}}]}, {"dose": "O2", "sum": "7 O2(g) + 3 C2* → 6 CO2(g) + 2 O*", "steps": [{"step": "O2(g) → 2 O*", "times": "7", "note": "No minimum was found for O2*, whose pieces stand for it.", "rev-vdW-DF2": [-7.51, 0.0, 5.2, 5.1, 5.1], "r²SCAN+rVV10": [-7.72, 0.0, 5.2, 5.1, 5.1], "optB88-vdW": [-7.55, 0.0, 5.2, 5.1, 5.1], "RPBE": [-6.36, 0.0, 5.2, 5.1, 5.1]}, {"step": "C2* + O* → CCO*", "times": "3", "rev-vdW-DF2": [1.1, 1.76, -5.7, -2.5, -0.2], "r²SCAN+rVV10": [1.18, 1.82, -6.4, -3.0, -0.7], "optB88-vdW": [1.12, 1.76, -5.7, -2.5, -0.2], "RPBE": [0.87, 1.62, -4.3, -1.2, 0.9], "bonds_at_the_saddle": "C–O 1.70 Å", "log10_prefactor": 13.0}, {"step": "CCO* → CO* + C*", "times": "3", "rev-vdW-DF2": [0.58, 0.72, 5.8, 7.1, 8.0], "r²SCAN+rVV10": [0.63, 0.75, 5.5, 6.9, 7.8], "optB88-vdW": [0.54, 0.69, 6.2, 7.4, 8.3], "RPBE": [0.52, 0.65, 6.6, 7.7, 8.6], "bonds_at_the_saddle": "C–C 2.15 Å", "log10_prefactor": 13.5}, {"step": "C* + O* → CO*", "times": "3", "rev-vdW-DF2": [0.9, 1.55, -2.9, -0.1, 1.9], "r²SCAN+rVV10": [0.99, 1.65, -4.0, -1.0, 1.2], "optB88-vdW": [0.9, 1.55, -3.0, -0.1, 1.9], "RPBE": [0.62, 1.44, -1.8, 0.8, 2.7], "bonds_at_the_saddle": "C–O 1.76 Å", "log10_prefactor": 13.5}, {"step": "CO* + O* → CO2*", "times": "6", "rev-vdW-DF2": [0.59, 1.16, 0.4, 2.6, 4.1], "r²SCAN+rVV10": [0.58, 1.12, 0.9, 2.9, 4.4], "optB88-vdW": [0.52, 1.18, 0.2, 2.4, 4.0], "RPBE": [0.25, 1.17, 0.3, 2.5, 4.0], "bonds_at_the_saddle": "O–C 1.57 Å", "log10_prefactor": 12.8}, {"step": "CO2* → CO2(g)", "times": "6", "rev-vdW-DF2": [2.0, 2.0, -4.9, -1.3, 1.3], "r²SCAN+rVV10": [2.23, 2.23, -7.4, -3.3, -0.4], "optB88-vdW": [2.03, 2.03, -5.2, -1.5, 1.1], "RPBE": [1.29, 1.29, 2.6, 5.0, 6.6], "log10_prefactor": 16.4}]}]}, "competing_reactions": {"fastest_steps_of_each_reactant_and_ligand": {"Mo(CH2CHCH2)Cp(CO)2*": [{"step": "Mo(CH2CHCH2)Cp(CO)2* → Mo(CH2CHCH2)Cp(CO)* + CO*", "rev-vdW-DF2": [-0.41, 0.57, 7.1, 8.0, 8.7], "r²SCAN+rVV10": [-0.44, 0.56, 7.3, 8.2, 8.8], "optB88-vdW": [-0.29, 0.65, 6.3, 7.4, 8.1], "RPBE": [-0.18, 0.86, 4.0, 5.5, 6.5], "bonds_at_the_saddle": "Mo–C 3.14 Å", "log10_prefactor": 13.1}, {"step": "Mo(CH2CHCH2)Cp(CO)2* → Mo(cyclo[CCHCHCHCH])(CH2CHCH2)(CO)2* + H*", "values": "as above"}, {"step": "Mo(CH2CHCH2)Cp(CO)2* + O* → Mo(cyclo[CCHCHCHCH])(CH2CHCH2)(CO)2* + OH*", "rev-vdW-DF2": [0.62, 0.82, 4.9, 6.2, 7.0], "r²SCAN+rVV10": [0.6, 0.85, 4.6, 5.9, 6.8], "optB88-vdW": [0.59, 0.88, 4.3, 5.7, 6.6], "RPBE": [0.37, 0.87, 4.3, 5.7, 6.6], "bonds_at_the_saddle": "C–H 1.40 Å, H–O 1.25 Å", "log10_prefactor": 13.4}, {"step": "Mo(CH2CHCH2)Cp(CO)2* → Mo(CH2CHCH2)Cp(CO)2(g)", "rev-vdW-DF2": [4.98, 4.98, -34.2, -24.8, -18.2], "r²SCAN+rVV10": [5.6, 5.6, -40.8, -30.3, -22.9], "optB88-vdW": [4.72, 4.72, -31.5, -22.6, -16.3], "RPBE": [2.25, 2.25, -5.2, -0.8, 2.2], "log10_prefactor": 19.0}], "CH2CHCH2*": [{"step": "CH2CHCH2* → CH2CCH2* + H*", "values": "as above"}, {"step": "CH2CHCH2* + O* → CH2CCH2* + OH*", "rev-vdW-DF2": [0.53, 1.22, 1.3, 3.3, 4.7], "r²SCAN+rVV10": [0.52, 1.25, 0.9, 3.0, 4.5], "optB88-vdW": [0.54, 1.29, 0.5, 2.7, 4.2], "RPBE": [0.38, 1.22, 1.3, 3.3, 4.8], "bonds_at_the_saddle": "C–H 1.46 Å, H–O 1.25 Å", "log10_prefactor": 14.0}], "(Cp)*": [{"step": "(Cp)* → cyclo[CCHCHCHCH]* + H*", "rev-vdW-DF2": [-0.03, 0.94, 4.0, 5.5, 6.6], "r²SCAN+rVV10": [-0.14, 0.99, 3.5, 5.1, 6.2], "optB88-vdW": [0.03, 1.03, 3.1, 4.8, 5.9], "RPBE": [0.1, 1.05, 2.9, 4.6, 5.8], "bonds_at_the_saddle": "C–H 1.58 Å", "log10_prefactor": 13.8}, {"step": "(Cp)* + O* → cyclo[CCHCHCHCH]* + OH*", "rev-vdW-DF2": [0.58, 1.31, 0.0, 2.2, 3.8], "r²SCAN+rVV10": [0.5, 1.4, -0.9, 1.4, 3.1], "optB88-vdW": [0.63, 1.34, -0.4, 1.9, 3.5], "RPBE": [0.5, 1.12, 2.0, 3.9, 5.2], "bonds_at_the_saddle": "C–H 1.41 Å, H–O 1.23 Å", "log10_prefactor": 13.7}], "CO*": [{"step": "CO* → C* + O*", "rev-vdW-DF2": [-0.9, 0.64, 6.4, 7.5, 8.3], "r²SCAN+rVV10": [-0.99, 0.66, 6.3, 7.4, 8.2], "optB88-vdW": [-0.9, 0.64, 6.4, 7.5, 8.3], "RPBE": [-0.62, 0.81, 4.6, 6.0, 7.0], "bonds_at_the_saddle": "C–O 1.76 Å", "log10_prefactor": 13.2}, {"step": "CO* → CO(g)", "values": "as above"}]}, "the_precursor_alone": {"about": "One dose and purge of the precursor on the clean face at 400 °C, in rev-vdW-DF2's simulation.", "gases_given_off_less_taken_up_per_nm2": {"H2(g)": 6.5, "CO(g)": 2.2, "Mo(CH2CHCH2)Cp(CO)2(g)": -1.4, "CH3CHCH2(g)": 0.078, "CH2CCH2(g)": 0.071}, "left_on_each_nm2": {"C2*": 5.6, "Mo*": 0.97, "O*": 0.55}, "one_of_its_routes": "Mo(CH2CHCH2)Cp(CO)2(g) → Mo(s) + 2 CO(g) + 5 H2(g) + 4 C2*", "steps": [{"step": "Mo(CH2CHCH2)Cp(CO)2(g) → Mo(CH2CHCH2)Cp(CO)2*", "values": "as above"}, {"step": "Mo(CH2CHCH2)Cp(CO)2* → Mo(CH2CHCH2)Cp(CO)* + CO*", "values": "as above"}, {"step": "Mo(CH2CHCH2)Cp(CO)* → Mo(CH2CHCH2)(Cp)* + CO*", "rev-vdW-DF2": [-0.31, 0.02, 12.7, 12.7, 12.8], "r²SCAN+rVV10": [-0.31, 0.01, 12.8, 12.8, 12.8], "optB88-vdW": [-0.29, 0.01, 12.8, 12.8, 12.8], "RPBE": [-0.53, 0.0, 12.9, 12.9, 12.9], "bonds_at_the_saddle": "Mo–C 2.41 Å", "log10_prefactor": 12.9}, {"step": "Mo(CH2CHCH2)(Cp)* → Mo(Cp)* + CH2CHCH2*", "rev-vdW-DF2": [-0.43, 0.4, 9.5, 10.1, 10.6], "r²SCAN+rVV10": [-0.45, 0.39, 9.6, 10.2, 10.7], "optB88-vdW": [-0.54, 0.43, 9.2, 9.9, 10.4], "RPBE": [-0.85, 0.59, 7.5, 8.5, 9.2], "bonds_at_the_saddle": "Mo–C 2.95 Å", "log10_prefactor": 13.7}, {"step": "Mo(Cp)* → Mo(cyclo[CCHCHCHCH])* + H*", "rev-vdW-DF2": [0.25, 1.21, 1.3, 3.3, 4.7], "r²SCAN+rVV10": [0.19, 1.29, 0.4, 2.6, 4.1], "optB88-vdW": [0.32, 1.26, 0.8, 2.8, 4.3], "RPBE": [0.67, 1.32, 0.1, 2.3, 3.9], "bonds_at_the_saddle": "C–H 1.67 Å", "log10_prefactor": 14.0}, {"step": "Mo(cyclo[CCHCHCHCH])* → Mo* + cyclo[CCHCHCHCH]*", "rev-vdW-DF2": [0.21, 0.76, 4.9, 6.3, 7.2], "r²SCAN+rVV10": [0.27, 0.83, 4.1, 5.6, 6.7], "optB88-vdW": [0.18, 0.75, 5.0, 6.3, 7.3], "RPBE": [0.13, 0.78, 4.6, 6.0, 7.0], "bonds_at_the_saddle": "Mo–C 2.76 Å", "log10_prefactor": 12.9}, {"step": "cyclo[CCHCHCHCH]* → cyclo[CCCHCHCH]* + H*", "values": "as above"}, {"step": "cyclo[CCCHCHCH]* → CHCHCHCC*", "values": "as above"}, {"step": "CHCHCHCC* → CCHCHCC* + H*", "values": "as above"}, {"step": "CCHCHCC* → CHCC* + CHC*", "values": "as above"}, {"step": "CH2CHCH2* → CH2CCH2* + H*", "values": "as above"}, {"step": "CH2CCH2* → CH2CCH* + H*", "values": "as above"}, {"step": "CH2CCH* → CH2CC* + H*", "values": "as above"}, {"step": "CH2CC* → CHCC* + H*", "values": "as above"}, {"step": "CHCC* → CCC* + H*", "times": "2", "rev-vdW-DF2": [0.58, 1.24, 0.6, 2.7, 4.2], "r²SCAN+rVV10": [0.55, 1.25, 0.6, 2.7, 4.2], "optB88-vdW": [0.56, 1.3, -0.1, 2.2, 3.7], "RPBE": [0.61, 1.38, -0.8, 1.5, 3.2], "bonds_at_the_saddle": "C–H 1.56 Å", "log10_prefactor": 13.6}, {"step": "CCC* → C2* + C*", "times": "2", "rev-vdW-DF2": [-1.1, 0.71, 5.5, 6.8, 7.7], "r²SCAN+rVV10": [-1.14, 0.76, 5.0, 6.4, 7.4], "optB88-vdW": [-1.02, 0.68, 5.9, 7.1, 8.0], "RPBE": [-1.04, 0.64, 6.3, 7.4, 8.2], "bonds_at_the_saddle": "C–C 1.97 Å", "log10_prefactor": 13.1}, {"step": "CHC* → C2* + H*", "values": "as above"}, {"step": "CO* → CO(g)", "times": "2", "values": "as above"}, {"step": "2 C* → C2*", "rev-vdW-DF2": [-0.78, 1.27, -0.8, 1.6, 3.3], "r²SCAN+rVV10": [-0.82, 1.28, -0.8, 1.6, 3.2], "optB88-vdW": [-0.76, 1.18, 0.2, 2.4, 4.0], "RPBE": [-0.76, 1.16, 0.5, 2.6, 4.2], "bonds_at_the_saddle": "C–C 3.21 Å", "log10_prefactor": 12.8}, {"step": "2 H* → H2*", "times": "5", "values": "as above"}, {"step": "H2* → H2(g)", "times": "5", "values": "as above"}, {"step": "Mo* → Mo(s)", "values": "as above"}]}, "by_thermodynamics": {"about": "Each reactant's most favourable overall reaction by itself or with the film, whatever its rate, among the calculated solids and this network's gases, by rev-vdW-DF2's free energy at 300 °C.", "Mo(CH2CHCH2)Cp(CO)2": {"reaction": "20 Mo(s) + Mo(CH2CHCH2)Cp(CO)2(g) → 10 Mo2C(s) + MoO2(s) + 5 H2(g)", "electronic energy, and free energy at 200, 300 and 400 °C with each gas at 1 bar, in eV": {"rev-vdW-DF2": [-9.21, -12.23, -12.58, -12.96], "r²SCAN+rVV10": [-8.45, -11.48, -11.83, -12.21], "optB88-vdW": [-8.87, -11.89, -12.24, -12.62], "RPBE": [-5.31, -8.34, -8.69, -9.06]}, "agreement": "The functionals agree on the sign at 300 °C, where they differ by up to 3.89 eV, or 34% of its mean size."}, "O2": {"reaction": "Mo(s) + O2(g) → MoO2(s)", "electronic energy, and free energy at 200, 300 and 400 °C with each gas at 1 bar, in eV": {"rev-vdW-DF2": [-6.27, -5.32, -5.13, -4.94], "r²SCAN+rVV10": [-6.48, -5.53, -5.34, -5.15], "optB88-vdW": [-6.56, -5.61, -5.42, -5.23], "RPBE": [-5.19, -4.23, -4.04, -3.86]}, "agreement": "The functionals agree on the sign at 300 °C, where they differ by up to 1.38 eV, or 28% of its mean size."}}, "decomposition_in_the_gas": {"method": "Single points in Gaussian bases in our DFT code, on PBE0-D3(BJ) structures, for the single steps that a search with the learned potential OrbMol-v2 found likeliest. Saddles have transition-state theory's rates, and bonds that break without one a ceiling, from rejoining at every collision. The rates are for 10 Pa of the vapour in 100 Pa of N2, and are forward ones alone, so less is lost where the products rejoin. Surfaces, chains and routes of several steps aren't counted, and can be far faster. Against 5 measured rates of silanes' and aluminium alkyls' eliminations at high pressure, the rates were off by a mean factor of 18.1 in ωB97M-V, 19.8 in PBE0-D3(BJ) and 86.0 in r²SCAN-D4. As free-energy barriers, in ωB97M-V, 8 differences between them of over 0.2 eV (0.68 on average) were 29% off, and 100% had the right sign. So ωB97M-V missed our pass mark (tenfold, with differences under 50% off and 85% right in sign). No transition metal's rate was checked, nor the slowing at low pressure. These rates aren't in the simulation.", "Mo(CH2CHCH2)Cp(CO)2": {"fastest_at_400_°C": "Mo(CH2CHCH2)Cp(CO)2 → Mo(CH2CHCH2)Cp(CO) + CO", "log10 of a ceiling on the calculated channels' forward rate per second at 200, 300 and 400 °C": {"ωB97M-V": [-2.1, 1.5, 4.0], "PBE0-D3(BJ)": [-6.0, -1.7, 1.3], "r²SCAN-D4": [-6.8, -2.4, 0.7], "ωB97M(2)": [-4.1, -0.2, 2.6], "CCSD(T)": [-3.4, 0.4, 3.1]}}, "O2": {"fastest_at_400_°C": "O2 → 2 O", "log10 of a ceiling on the calculated channels' forward rate per second at 200, 300 and 400 °C": {"ωB97M-V": [-48.3, -38.7, -32.0], "PBE0-D3(BJ)": [-49.1, -39.4, -32.5], "r²SCAN-D4": [-51.4, -41.2, -34.1], "ωB97M(2)": [-47.9, -38.4, -31.7], "CCSD(T)": [-45.8, -36.6, -30.2]}}}}, "simulated_growth": {"about": "Simulated every 25 °C. Growth is the metal's atoms a nm² in the last cycle, and counts from 0.15. It's unlimited, as in chemical vapour deposition, if it's over 30 or if a dose of the precursor by itself still deposits over a quarter as much after 200 to 1,900 s of it, on the shared steps, which lack any traps or routes that this cycle's add. That deposit may then still be changing, by tenfold or more. What one reactant deposits otherwise is named at about that share, and etching is a net loss of the metal. Such rates assume an endless supply of gas. Self-limited growth needn't be saturated, since the cycle may clear the residues that stop a reactant by itself. A window is where growth is self-limited, the metal's share of the deposit is within 9 at.% of the film's, the precursor doesn't go on depositing with its residues, and no foreign solid is named. One is named only if it's favoured at the end of every dose (in unlimited growth, of the precursor's), among the elements and the incomplete set of compounds, nearly all binary, that were calculated. The face also has to hold over one atom a nm² of each of its foreign elements, even if only in whole ligands, so a solid may be favoured within a window too. Of several, the one that gains most for each of its atoms is named, though another may be more stable. All four functionals put every checked deposition from a halide, a carbonyl or RuO4 too far uphill, by about half of its enthalpy's mean size, so a lack of growth, or etching, may be false even where they agree.", "doubt": "With O2 or O3 alone, all 12 checked published processes of Co, Cu, Ni and W gave oxides, which can't grow in these cycles, so the growth of metallic Mo is probably false. As the precursor lands, a ligand already lets go of much of its hold on the metal, so its binding includes that, and its first barriers aren't those of the whole molecule. Whether a search finds such a form is partly chance, and can make similar precursors' binding differ by over 2 eV. The precursor's carbon has no sink in the model's main runs, so any that stays shuts the face, and limits the growth by assumption. A lack of deposition by the precursor alone, or a window's upper end, is therefore no sign that it's stable. In the other limit, if its carbon can also become graphite with no barrier, which may be too easy, the precursor alone first goes on depositing at 150 °C in rev-vdW-DF2. Only bare C atoms and chains become graphite, so any other fragments can jam the face, and delay that by over 100 K. MoO3 leaves as fast as its vapour pressure in the model allows at 625 to 650 °C in rev-vdW-DF2; 300 to 375 °C in RPBE. That rate is an upper bound, and the pressure can be several powers of ten off, so any etching, onset or end of growth there is unsure. Up to 400 °C the film is etched as MoO3 in only some functionals (375 to 400 °C in RPBE), so that may be their error. At 375 °C that gas's vapour pressure is about 1e-15 Pa in rev-vdW-DF2, 1e-18 Pa in r²SCAN+rVV10, 1e-16 Pa in optB88-vdW and 1e-4 Pa in RPBE. Near or below the simulated amounts of O*, DFT's layers rebuild the face or react, so their saturation is unsure, and a real face may go on reacting. Whether rev-vdW-DF2 has a window rests on which adsorbates are assumed to crowd each other.", "rev-vdW-DF2": {"outcomes": {"50 to 275 °C": "no growth of Mo, with solid MoO2 favoured", "300 to 650 °C": "self-limited growth"}, "°C": [100, 150, 200, 250, 300, 350, 400], "Mo in a cycle": [0, 0, 0, 0, 2.8, 2.8, 2.9], "Mo from the precursor alone, with no sink for its carbon": [0.0064, 0, 0, 0, 0, 0, 0], "Mo from the precursor alone, if its residues can form solids, and its carbon graphite, with no barrier": [0.0073, 1.1, 3.2, 32, 110, 85, 86], "earlier_cycles_that_did_grow_where_the_last_doesn't,_if_ten_or_more": {"275 °C": 11}, "C left in broken ligands by its first dose": [6.3, 13, 12, 10, 11, 11, 11], "at_275_°C_where_the_cycles_give_no_growth": {"left_on_each_nm2": {"O*": 11, "MoO3*": 3.7, "MoO(CH2CHCH2)*": 2.4, "MoO2*": 0.97}}}, "r²SCAN+rVV10": {"outcomes": {"50 to 300 °C": "no growth of Mo, with solid MoO2 favoured", "325 °C": "self-limited growth, with solid MoO2 favoured", "350 to 650 °C": "self-limited growth"}, "°C": [100, 150, 200, 250, 300, 350, 400], "Mo in a cycle": [0, 0, 0, 0, 0, 2.7, 2.7], "Mo from the precursor alone, with no sink for its carbon": [0.013, 0, 0, 0, 0, 0, 0], "Mo from the precursor alone, if its residues can form solids, and its carbon graphite, with no barrier": [0.01, 0.57, 5.6, 110, 1300, 8200, 28000], "C left in broken ligands by its first dose": [6.5, 11, 13, 12, 11, 11, 10], "at_300_°C_where_the_cycles_give_no_growth": {"left_on_each_nm2": {"O*": 13, "MoO(CH2CHCH2)*": 3.0, "MoO3*": 2.2, "MoO2*": 2.1}}}, "optB88-vdW": {"outcomes": {"50 to 250 °C": "no growth of Mo, with solid MoO2 favoured", "275 to 325 °C": "self-limited growth, with solid MoO2 favoured", "350 to 650 °C": "self-limited growth"}, "°C": [100, 150, 200, 250, 300, 350, 400], "Mo in a cycle": [0, 0, 0, 0, 3.5, 3.5, 3.4], "Mo from the precursor alone, with no sink for its carbon": [0.0066, 0, 0, 0, 0, 0, 0], "Mo from the precursor alone, if its residues can form solids, and its carbon graphite, with no barrier": [0.0067, 0.17, 1.1, 1.6, 0.47, 0.96, 11], "C left in broken ligands by its first dose": [7.1, 12, 12, 11, 10, 10, 10], "at_250_°C_where_the_cycles_give_no_growth": {"left_on_each_nm2": {"O*": 14, "MoO3*": 3.4, "MoO(CH2CHCH2)*": 1.8, "MoO(Cp)*": 1.1}}}, "RPBE": {"outcomes": {"50 to 275 °C": "no growth of Mo, with solid Mo4O11 favoured", "300 to 350 °C": "self-limited growth", "375 to 650 °C": "etching"}, "°C": [100, 150, 200, 250, 300, 350, 400], "Mo in a cycle": [0, 0, 0, 0, 2.5, 0.35, -0.43], "Mo from the precursor alone, with no sink for its carbon": [0, 0, 0, 0, 0, 0, 0], "Mo from the precursor alone, if its residues can form solids, and its carbon graphite, with no barrier": [0, 0, 0, 0, 0, 0.0068, 0.008], "C left in broken ligands by its first dose": [10, 9.3, 9.8, 9.0, 8.9, 9.6, 9.8], "at_275_°C_where_the_cycles_give_no_growth": {"left_on_each_nm2": {"O*": 11, "MoO3*": 4.2, "MoO(CH2CHCH2)*": 2.1, "Mo*": 0.95}}}, "rev-vdW-DF2, if every adsorbate crowds every other": {"50 °C": "no growth of Mo, with solid MoO2 favoured", "75 to 450 °C": "no growth of Mo, with solid C favoured", "475 °C": "no growth of Mo, with solid MoO2 favoured", "500 to 525 °C": "self-limited growth, with solid MoC favoured", "550 to 600 °C": "self-limited growth, with solid C favoured", "625 °C": "no growth of Mo, with solid MoO2 favoured", "650 °C": "etching, with solid MoO2 favoured"}}, "one_simulated_cycle": {"about": "Cycle 5 of rev-vdW-DF2's simulation at 350 °C, on each nm². Only the largest amounts are given.", "doses": [{"dose": "Mo(CH2CHCH2)Cp(CO)2", "gases_given_off_less_taken_up": {"H2(g)": 12, "CO(g)": 10, "CO2(g)": 4.0, "Mo(CH2CHCH2)Cp(CO)2(g)": -2.8, "CH3CHCH2(g)": 0.61, "CH2CCH2(g)": 0.09}, "left_after_its_purge": {"C2*": 5.8, "MoO2*": 3.0, "O*": 1.4, "MoO3*": 1.1, "Mo*": 0.72}}, {"dose": "O2", "gases_given_off_less_taken_up": {"O2(g)": -18, "CO2(g)": 12}, "left_after_its_purge": {"O*": 12, "MoO3*": 3.2, "MoO2*": 0.96, "Mo*": 0.72}}]}, "simulated_window_up_to_400_°C": {"rev-vdW-DF2": "300 to 400 °C", "r²SCAN+rVV10": "350 to 400 °C", "optB88-vdW": "350 to 400 °C", "RPBE": "300 to 350 °C", "agreement": "All have one, and share 350 °C.", "rev-vdW-DF2, if every adsorbate crowds every other": "none", "what the precursor's own deposition leaves of each window if its carbon can also become graphite with no barrier": {"rev-vdW-DF2": "none", "r²SCAN+rVV10": "none", "optB88-vdW": "none", "RPBE": "300 to 350 °C"}, "caveat": "Within rev-vdW-DF2's window, a long dose of the precursor by itself favours solid MoC. It might go on decomposing on that solid, which the model can't show, so a real window may end far lower.", "solids_within_a_cycle": "At 350 °C rev-vdW-DF2 favours solid C after Mo(CH2CHCH2)Cp(CO)2, by 0.54 eV an atom; and MoO2 after O2, by 1.55 eV an atom. The model keeps such atoms on top, for another dose to remove, so a real film may be less pure, or that solid.", "self-limited growth, without the window's other conditions": {"rev-vdW-DF2": "300 to 400 °C", "r²SCAN+rVV10": "325 to 400 °C", "optB88-vdW": "275 to 400 °C", "RPBE": "300 to 350 °C"}}}